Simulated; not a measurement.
{"material": "NaTa₀.₅Nb₀.₅O₃/K₀.₅Na₀.₅Ta₀.₇₅Nb₀.₂₅O₃ on SrTiO₃(001)", "family": "junctions of perovskite oxides", "design": {"substrate": "SrTiO3", "face": "001", "first": "NaTa0.5Nb0.5O3", "second": "K0.5Na0.5Ta0.75Nb0.25O3"}, "junction": "NaTa₀.₅Nb₀.₅O₃/K₀.₅Na₀.₅Ta₀.₇₅Nb₀.₂₅O₃ on SrTiO₃(001)", "structure": "perovskite", "substrate": "SrTiO₃", "face": "(001)", "method": {"program": "dft", "version": "0.2.0 for most permittivities and relaxations of superlattices", "settings": "PAW at 520 eV. Each layer is relaxed in r²SCAN as a strained bulk crystal. Its band edges are those of a dielectric-dependent hybrid, which is PBE0 with its share of exact exchange set once to the inverse of the layer's electronic permittivity in r²SCAN. r²SCAN adds the shifts from a finer k-mesh and from spin–orbit coupling. The potentials at the atoms of an r²SCAN superlattice line up the two layers, whose middles are held while the interfaces relax, and the barriers are the mean of its two interfaces'."}, "check_against_measurements": {"summary": "The barrier for holes was compared with five measured junctions (Schafranek et al., 2011; Treske et al., 2015; Baniecki et al., 2017; Kim et al., 2019; Hoffmann et al., 2026), which are too few for a verdict. Two of the five are photoemission values that their authors think 0.3 and 0.4 eV too small, and two more junctions were left out since laboratories disagree. Its mean error was 0.58 eV in a value, more than the measured values' mean size of 0.34 eV, and 0.43 eV in a change between two junctions, which beats predicting no change (0.73 eV) only through one of the five. Two barriers calculated as 1.1 eV were measured as 0.16 and 0.30 eV, and one calculated as −0.54 eV as 0.15 eV. HSE06, which hadn't been chosen beforehand, did better on the same five, with 0.37 eV in a value and 0.16 eV in a change. The barrier for electrons did worse than predicting no change, with a mean error of 1.2 eV on six junctions, whose values were derived from valence offsets and gaps, or from tunnelling fits that their authors call underestimates (Kim et al., 2017 and 2019; Cho et al., 2021). Alloys and the gaps are unchecked.", "properties": {"barrier for holes": {"bar": "missed, with too few cases, an error in a change of 0.43 eV, against a bar of 0.35 and 0.73 for predicting no change, and an error in a value of 0.58 eV, against a bar of 0.17", "least_change_taken_as_resolved": "0.75 eV"}}, "failed": {"barrier for electrons": "an error in a change of 0.83 eV, against a bar of 0.13 and 0.27 for predicting no change"}}, "warnings": "An alloy is one small ordered cell, the interfaces are undoped, and the atoms don't vibrate. Whether a layer could be grown, or would relax its strain, separate or take another structure, is untested. Each bulk layer keeps a centre of inversion, so a ferroelectric is calculated unpolarised. The superlattice's free planes can polarise. In five junctions with a titanate, barring their moves in the plane changed the r²SCAN line-up by up to 0.05 eV. Relaxed in the DFT code's r²SCAN, eleven alloys' lattice constants lay from 0.1% below to 0.8% above the interpolated ones, so an alloy's strains can be out by that much. Two B cations in equal amounts are in rock-salt order, whose gap may be far from a random alloy's. The layers share an AO plane at one interface and a BO₂ plane at the other, and the barriers are the mean of the two. Those planes leave no charge even where the cations' valences differ, so any electron gas is left out.", "definitions": "The barrier for electrons is the second layer's conduction edge less the first's, and that for holes is the first's valence edge less the second's. Of the four methods, the last is the result, and the only one that the check against measurements speaks of. The substrate only sets the lattice in the plane. Strain is positive under tension, against a lattice that in an alloy is interpolated linearly between calculated ones.", "barriers_from_the_first_layer_into_the_second_eV": {"r²SCAN": {"electrons": -0.091, "holes": -0.159}, "HSE06": {"electrons": -0.099, "holes": -0.168}, "dielectric-dependent hybrid": {"electrons": -0.08, "holes": -0.123}, "that hybrid with spin–orbit coupling": {"electrons": -0.081, "holes": -0.121}}, "calculated_alignment": "between straddling and staggered, as one barrier is under 0.1 eV", "layers": [{"material": "NaTa₀.₅Nb₀.₅O₃", "is_an_ordered_model_of_an_alloy": true, "strains_along_the_cell_vectors_in_the_plane_percent": [0.6, 0.6], "principal_strains_in_the_plane_percent": [0.6, 0.6], "strain_along_the_growth_percent": -0.07, "mean_bonds_A": {"Ta–O": 1.984, "Nb–O": 1.987}, "mean_B_O_B_angles_degrees": {"in the plane": 158.3, "across the plane": 157.3}, "electronic_permittivity_r2scan": 5.15, "share_of_exact_exchange": 0.194, "orbitals_of_the_edges_r2scan": {"valence": {"O 2p": 0.995}, "conduction": {"O 2p": 0.02, "Ta 5d": 0.408, "Nb 4d": 0.57}}, "gap_eV": {"r²SCAN": 2.754, "HSE06": 3.7, "dielectric-dependent hybrid": 3.961, "that hybrid with spin–orbit coupling": 3.915}, "structure_before_relaxing_A": {"symbols": ["O", "O", "O", "O", "O", "O", "O", "O", "O", "O", "O", "O", "Ta", "Nb", "Nb", "Ta", "Na", "Na", "Na", "Na"], "cell": [[5.524, 0.0, 0.0], [0.0, 5.524, 0.0], [0.0, 0.0, 7.738131]], "positions": [[1.2429, 1.5191, -0.193439], [4.0049, 1.2429, 0.193439], [1.5191, 4.2811, -0.193439], [4.2811, 4.0049, 0.193439], [0.27622, 0.0, 1.934533], [2.48578, 2.762, 1.934533], [1.2429, 1.5191, 4.062505], [4.0049, 1.2429, 3.675626], [1.5191, 4.2811, 4.062505], [4.2811, 4.0049, 3.675626], [-0.27622, 0.0, 5.803598], [3.03822, 2.762, 5.803598], [0.0, 0.0, 0.0], [2.762, 2.762, 0.0], [0.0, 0.0, 3.869065], [2.762, 2.762, 3.869065], [2.762, 0.0, 1.934533], [0.0, 2.762, 1.934533], [2.762, 0.0, 5.803598], [0.0, 2.762, 5.803598]]}, "structure_after_relaxing_A": {"symbols": ["O", "O", "O", "O", "O", "O", "O", "O", "O", "O", "O", "O", "Ta", "Nb", "Nb", "Ta", "Na", "Na", "Na", "Na"], "cell": [[5.524, 0.0, 0.0], [0.0, 5.524, 0.0], [-0.000141, 0.0, 7.760683]], "positions": [[1.198855, 1.559015, 7.485349], [3.963545, 1.201463, 0.275245], [1.560313, 4.322537, 7.485438], [4.325003, 3.964985, 0.275334], [0.384017, 0.068338, 1.939615], [2.377912, 2.830338, 1.940726], [1.201475, 1.560537, 4.155586], [3.960926, 1.202985, 3.605008], [1.562933, 4.321015, 4.155675], [4.322384, 3.963463, 3.605096], [5.139841, -0.068338, 5.821067], [3.145947, 2.693662, 5.819957], [0.0, -0.0, -0.0], [2.762, 2.762, -0.0], [-7.1e-05, -0.0, 3.880341], [2.761929, 2.762, 3.880341], [2.786812, -0.121622, 1.940278], [-0.024882, 2.640378, 1.940064], [2.737047, 0.121622, 5.820405], [0.024741, 2.883622, 5.820619]]}}, {"material": "K₀.₅Na₀.₅Ta₀.₇₅Nb₀.₂₅O₃", "is_an_ordered_model_of_an_alloy": true, "strains_along_the_cell_vectors_in_the_plane_percent": [-0.79, -0.79], "principal_strains_in_the_plane_percent": [-0.79, -0.79], "strain_along_the_growth_percent": 1.38, "mean_bonds_A": {"Ta–O": 1.974, "Nb–O": 1.976}, "mean_B_O_B_angles_degrees": {"in the plane": 168.0, "across the plane": 179.9}, "electronic_permittivity_r2scan": 4.96, "share_of_exact_exchange": 0.201, "orbitals_of_the_edges_r2scan": {"valence": {"O 2p": 0.999}, "conduction": {"Ta 5d": 0.432, "Nb 4d": 0.562}}, "gap_eV": {"r²SCAN": 2.505, "HSE06": 3.434, "dielectric-dependent hybrid": 3.758, "that hybrid with spin–orbit coupling": 3.713}, "structure_before_relaxing_A": {"symbols": ["O", "O", "O", "O", "O", "O", "O", "O", "O", "O", "O", "O", "Ta", "Ta", "Ta", "Nb", "K", "Na", "K", "Na"], "cell": [[5.524, 0.0, 0.0], [0.0, 5.524, 0.0], [0.0, 0.0, 7.911571]], "positions": [[1.2429, 1.5191, -0.197798], [4.0049, 1.2429, 0.197798], [1.5191, 4.2811, -0.197798], [4.2811, 4.0049, 0.197798], [0.276188, 0.0, 1.977893], [2.485812, 2.762, 1.977893], [1.5191, 1.2429, 4.153583], [4.2811, 1.5191, 3.757988], [1.2429, 4.0049, 4.153583], [4.0049, 4.2811, 3.757988], [-0.276188, 0.0, 5.933678], [3.038188, 2.762, 5.933678], [0.0, 0.0, 0.0], [2.762, 2.762, 0.0], [0.0, 0.0, 3.955786], [2.762, 2.762, 3.955786], [2.762, 0.0, 1.977893], [0.0, 2.762, 1.977893], [2.762, 0.0, 5.933678], [0.0, 2.762, 5.933678]]}, "structure_after_relaxing_A": {"symbols": ["O", "O", "O", "O", "O", "O", "O", "O", "O", "O", "O", "O", "Ta", "Ta", "Ta", "Nb", "K", "Na", "K", "Na"], "cell": [[5.524, 0.0, 0.0], [0.0, 5.524, 0.0], [6.1e-05, 0.000386, 7.982487]], "positions": [[1.224285, 1.537472, 7.981196], [4.014264, 1.251615, 0.000173], [1.509798, 4.272771, 7.982314], [4.299777, 3.986914, 0.001292], [0.000595, 0.000925, 1.996644], [2.760901, 2.761538, 1.99355], [1.514897, 1.247687, 3.992206], [4.30604, 1.543317, 3.991031], [1.218021, 3.981069, 3.991456], [4.009164, 4.276699, 3.990282], [5.523467, -0.000538, 5.985843], [2.763161, 2.762848, 5.988937], [-0.0, -0.0, -0.0], [2.762, 2.762, -0.0], [3.1e-05, 0.000193, 3.991244], [2.762031, 2.762193, 3.991244], [2.76189, -1.6e-05, 1.997167], [3.1e-05, 2.761714, 2.000427], [2.762171, 0.000402, 5.98532], [3e-05, 2.762672, 5.98206]]}}], "superlattice": {"thicknesses_A": {"K₀.₅Na₀.₅Ta₀.₇₅Nb₀.₂₅O₃": 22.0, "NaTa₀.₅Nb₀.₅O₃": 25.2}, "atoms_held": [1, 3, 6, 8, 11, 14, 17, 20, 23, 26, 29, 31, 34, 36, 39, 42, 45, 48, 51, 53, 56, 59, 63, 66, 70, 73, 76, 79, 82, 85, 89, 92, 95, 98, 102, 105, 108, 111, 115, 118], "structure_before_relaxing_A": {"symbols": ["O", "O", "O", "O", "O", "O", "O", "O", "O", "O", "O", "O", "O", "O", "O", "O", "O", "O", "O", "O", "O", "O", "O", "O", "O", "O", "O", "O", "O", "O", "O", "O", "O", "Ta", "Ta", "Ta", "Ta", "Ta", "Ta", "Ta", "Ta", "Nb", "Nb", "Nb", "K", "K", "K", "Na", "Na", "Na", "K", "K", "Na", "Na", "Na", "O", "O", "O", "O", "O", "O", "O", "O", "O", "O", "O", "O", "O", "O", "O", "O", "O", "O", "O", "O", "O", "O", "O", "O", "O", "O", "O", "O", "O", "O", "O", "O", "O", "O", "O", "O", "O", "O", "O", "Ta", "Ta", "Ta", "Nb", "Nb", "Nb", "Nb", "Nb", "Nb", "Nb", "Ta", "Ta", "Ta", "Na", "Na", "Na", "Na", "Na", "Na", "Na", "Na", "Na", "Na", "Na", "Na", "Na"], "cell": [[5.524, 0.0, 0.0], [0.0, 5.524, 0.0], [-0.000291, 0.001062, 47.174059]], "positions": [[1.223933, 1.538147, 47.172768], [1.224285, 1.537472, 7.981196], [1.224346, 1.537858, 15.963683], [4.014325, 1.252001, 7.98266], [4.014386, 1.252387, 15.965147], [1.509446, 4.273446, 47.173886], [1.509798, 4.272771, 7.982314], [1.509859, 4.273157, 15.964801], [4.299838, 3.9873, 7.983779], [4.299899, 3.987686, 15.966266], [0.000595, 0.000925, 1.996644], [0.000656, 0.001311, 9.979131], [0.000717, 0.001697, 17.961618], [2.760901, 2.761538, 1.99355], [2.760962, 2.761924, 9.976037], [2.761023, 2.76231, 17.958524], [1.514897, 1.247687, 3.992206], [1.514958, 1.248073, 11.974693], [1.515019, 1.248459, 19.95718], [4.30604, 1.543317, 3.991031], [4.306101, 1.543703, 11.973518], [4.306162, 1.544089, 19.956005], [1.218021, 3.981069, 3.991456], [1.218082, 3.981455, 11.973943], [1.218143, 3.981841, 19.95643], [4.009164, 4.276699, 3.990282], [4.009225, 4.277085, 11.972769], [4.009286, 4.277471, 19.955256], [5.523467, 5.523462, 5.985843], [5.523528, 5.523848, 13.96833], [2.763161, 2.762848, 5.988937], [2.763222, 2.763234, 13.971424], [2.763283, 2.76362, 21.953911], [-0.0, -0.0, -0.0], [6.1e-05, 0.000386, 7.982487], [0.000122, 0.000772, 15.964974], [2.762061, 2.762386, 7.982487], [2.762122, 2.762772, 15.964974], [3.1e-05, 0.000193, 3.991244], [9.2e-05, 0.000579, 11.973731], [0.000153, 0.000965, 19.956218], [2.762031, 2.762193, 3.991244], [2.762092, 2.762579, 11.973731], [2.762153, 2.762965, 19.956218], [2.76189, 5.523984, 1.997167], [2.761951, 0.00037, 9.979654], [2.762012, 0.000756, 17.962141], [3.1e-05, 2.761714, 2.000427], [9.2e-05, 2.7621, 9.982914], [0.000153, 2.762486, 17.965401], [2.762171, 0.000402, 5.98532], [2.762232, 0.000788, 13.967807], [3e-05, 2.762672, 5.98206], [9.1e-05, 2.763058, 13.964547], [0.000152, 2.763444, 21.947034], [1.199129, 1.560076, 23.616676], [1.198988, 1.560076, 31.377359], [1.198847, 1.560076, 39.138042], [3.963678, 1.202524, 24.167255], [3.963537, 1.202524, 31.927938], [3.963396, 1.202524, 39.688621], [3.963545, 1.201463, 0.275245], [1.560587, 4.323598, 23.616765], [1.560446, 4.323598, 31.377448], [1.560305, 4.323598, 39.138131], [4.325136, 3.966046, 24.167344], [4.324995, 3.966046, 31.928027], [4.324854, 3.966046, 39.68871], [4.325003, 3.964985, 0.275334], [0.38415, 0.0694, 25.831625], [0.384009, 0.0694, 33.592308], [0.383868, 0.0694, 41.352991], [2.378045, 2.831399, 25.832736], [2.377904, 2.8314, 33.593419], [2.377763, 2.8314, 41.354102], [1.201608, 1.561598, 28.047596], [1.201467, 1.561598, 35.808279], [1.201326, 1.561598, 43.568962], [3.961059, 1.204046, 27.497018], [3.960918, 1.204046, 35.257701], [3.960777, 1.204046, 43.018384], [1.563066, 4.322076, 28.047685], [1.562925, 4.322076, 35.808368], [1.562784, 4.322076, 43.569051], [4.322517, 3.964524, 27.497106], [4.322376, 3.964524, 35.257789], [4.322235, 3.964524, 43.018472], [5.140115, 5.456724, 21.952394], [5.139974, 5.456724, 29.713077], [5.139833, 5.456724, 37.47376], [5.139692, 5.456724, 45.234443], [3.14608, 2.694724, 29.711967], [3.145939, 2.694724, 37.47265], [3.145798, 2.694724, 45.233333], [0.000133, 0.001062, 23.89201], [-8e-06, 0.001062, 31.652693], [-0.000149, 0.001062, 39.413376], [2.762133, 2.763062, 23.89201], [2.761992, 2.763061, 31.652693], [2.761851, 2.763062, 39.413376], [2.762, 2.762, 0.0], [6.2e-05, 0.001062, 27.772351], [-7.9e-05, 0.001062, 35.533034], [-0.00022, 0.001062, 43.293717], [2.762062, 2.763062, 27.772351], [2.761921, 2.763062, 35.533034], [2.76178, 2.763061, 43.293717], [2.786945, 5.40344, 25.832288], [2.786804, 5.40344, 33.592971], [2.786663, 5.40344, 41.353654], [5.499251, 2.64144, 25.832074], [5.49911, 2.64144, 33.592757], [5.498969, 2.641439, 41.35344], [2.737321, 0.122684, 21.951732], [2.73718, 0.122684, 29.712415], [2.737039, 0.122684, 37.473098], [2.736898, 0.122684, 45.233781], [0.024874, 2.884684, 29.712629], [0.024733, 2.884684, 37.473312], [0.024592, 2.884683, 45.233995]]}, "structure_after_relaxing_A": {"symbols": ["O", "O", "O", "O", "O", "O", "O", "O", "O", "O", "O", "O", "O", "O", "O", "O", "O", "O", "O", "O", "O", "O", "O", "O", "O", "O", "O", "O", "O", "O", "O", "O", "O", "Ta", "Ta", "Ta", "Ta", "Ta", "Ta", "Ta", "Ta", "Nb", "Nb", "Nb", "K", "K", "K", "Na", "Na", "Na", "K", "K", "Na", "Na", "Na", "O", "O", "O", "O", "O", "O", "O", "O", "O", "O", "O", "O", "O", "O", "O", "O", "O", "O", "O", "O", "O", "O", "O", "O", "O", "O", "O", "O", "O", "O", "O", "O", "O", "O", "O", "O", "O", "O", "O", "Ta", "Ta", "Ta", "Nb", "Nb", "Nb", "Nb", "Nb", "Nb", "Nb", "Ta", "Ta", "Ta", "Na", "Na", "Na", "Na", "Na", "Na", "Na", "Na", "Na", "Na", "Na", "Na", "Na"], "cell": [[5.524, 0.0, 0.0], [0.0, 5.524, 0.0], [-0.000291, 0.001062, 47.174059]], "positions": [[1.209891, 1.538502, 47.030648], [1.224285, 1.537472, 7.981196], [1.226044, 1.528613, 15.944761], [4.014325, 1.252001, 7.98266], [4.023797, 1.263379, 16.000374], [1.579255, 4.30769, 47.02238], [1.509798, 4.272771, 7.982314], [1.503478, 4.267847, 15.925612], [4.299838, 3.9873, 7.983779], [4.285132, 3.994525, 15.993334], [0.086545, 0.037327, 2.003549], [0.000656, 0.001311, 9.979131], [0.077758, -0.068833, 17.964774], [2.602741, 2.743358, 2.002875], [2.760962, 2.761924, 9.976037], [2.6433, 2.769559, 17.9632], [1.490206, 1.254882, 4.051354], [1.514958, 1.248073, 11.974693], [1.605792, 1.147751, 20.109557], [4.271369, 1.521782, 3.948352], [4.306101, 1.543703, 11.973518], [4.382288, 1.59227, 19.774968], [1.19818, 3.974269, 4.03663], [1.218082, 3.981455, 11.973943], [1.184279, 3.920946, 20.085775], [4.000486, 4.266966, 3.94864], [4.009225, 4.277085, 11.972769], [3.965224, 4.314798, 19.921975], [5.49417, 5.529712, 5.988844], [5.523528, 5.523848, 13.96833], [2.78116, 2.766413, 5.990495], [2.763222, 2.763234, 13.971424], [3.023376, 2.703171, 21.920313], [0.016449, 0.037223, 0.006642], [6.1e-05, 0.000386, 7.982487], [0.005878, 0.007323, 15.968004], [2.762061, 2.762386, 7.982487], [2.755338, 2.77174, 15.968152], [0.029078, -0.01009, 3.995515], [9.2e-05, 0.000579, 11.973731], [0.007123, 0.064486, 19.958415], [2.782293, 2.757921, 3.994059], [2.762092, 2.762579, 11.973731], [2.764518, 2.814898, 19.961441], [2.769912, 5.520362, 2.009727], [2.761951, 0.00037, 9.979654], [2.771895, 0.025621, 17.958073], [0.080247, 2.746477, 2.04398], [9.2e-05, 2.7621, 9.982914], [0.015257, 2.844253, 17.947593], [2.768453, -0.005882, 5.98736], [2.762232, 0.000788, 13.967807], [0.020349, 2.74662, 5.99133], [9.1e-05, 2.763058, 13.964547], [-0.055613, 2.76186, 21.886863], [1.13244, 1.65785, 23.681125], [1.198988, 1.560076, 31.377359], [1.169778, 1.58507, 39.136014], [3.922855, 1.194915, 24.111804], [3.963537, 1.202524, 31.927938], [3.928735, 1.17739, 39.681364], [3.95731, 1.16796, 0.058406], [1.626853, 4.413266, 23.636384], [1.560446, 4.323598, 31.377448], [1.564494, 4.338053, 39.142918], [4.371857, 3.959744, 24.06851], [4.324995, 3.966046, 31.928027], [4.330078, 3.955288, 39.687213], [4.388493, 3.894009, 0.229481], [0.354387, 0.091021, 25.816272], [0.384009, 0.0694, 33.592308], [0.359646, 0.107712, 41.346765], [2.43638, 2.873854, 25.826086], [2.377904, 2.8314, 33.593419], [2.389286, 2.837752, 41.351333], [1.196363, 1.590712, 28.025858], [1.201467, 1.561598, 35.808279], [1.159021, 1.618934, 43.562108], [3.951821, 1.18931, 27.498619], [3.960918, 1.204046, 35.257701], [3.932766, 1.186948, 43.075196], [1.607792, 4.365037, 28.029603], [1.562925, 4.322076, 35.808368], [1.625782, 4.388981, 43.497361], [4.375976, 3.932812, 27.50832], [4.322376, 3.964524, 35.257789], [4.361402, 3.94963, 43.017948], [5.269273, 5.574677, 21.917618], [5.153921, 5.466647, 29.708103], [5.139833, 5.456724, 37.47376], [5.241306, 5.399889, 45.239005], [3.14687, 2.696271, 29.709814], [3.145939, 2.694724, 37.47265], [3.06669, 2.785499, 45.230656], [0.031955, -0.077458, 23.874903], [-8e-06, 0.001062, 31.652693], [0.072783, -0.008439, 39.395036], [2.729739, 2.676653, 23.877901], [2.761992, 2.763061, 31.652693], [2.832922, 2.726954, 39.426043], [2.828338, 2.805404, 0.017431], [-0.088149, -0.018797, 27.749307], [-7.9e-05, 0.001062, 35.533034], [0.031524, -0.10001, 43.282712], [2.679601, 2.777242, 27.78589], [2.761921, 2.763062, 35.533034], [2.739017, 2.672985, 43.288599], [2.751562, 5.373665, 25.808935], [2.786804, 5.40344, 33.592971], [2.819914, 5.335434, 41.367322], [5.466929, 2.590349, 25.799941], [5.49911, 2.64144, 33.592757], [5.523493, 2.58815, 41.356666], [2.824921, 0.01154, 21.904841], [2.710737, 0.141253, 29.715681], [2.737039, 0.122684, 37.473098], [2.796419, 0.052134, 45.245987], [-0.006557, 2.870259, 29.71237], [0.024733, 2.884684, 37.473312], [0.002563, 2.830116, 45.290656]]}}, "run_times": ["r²SCAN relaxation of a strained layer in the DFT code, 4 runs (20 atoms): 43 to 119 s each on 16 vCPUs (AMD EPYC, Intel Xeon).", "r²SCAN bands and permittivity of a strained layer in the DFT code, 2 runs (20 atoms): 116 to 124 s each on 16 vCPUs (Intel Xeon).", "r²SCAN, HSE06, dielectric-dependent hybrid and spin–orbit levels of a strained layer in the DFT code, 2 runs (20 atoms): 136 to 139 s each on 16 vCPUs (AMD EPYC, Intel Xeon).", "r²SCAN relaxation of the superlattice (120 atoms): 436 s on 16 vCPUs (Intel Xeon)."]}